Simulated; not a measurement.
{"film": "amorphous In₂O₃", "defect": "one H in an oxygen vacancy", "method": "Plane-wave PAW DFT in VASP 6.6.1, with the potentials In_d, Ga_d_GW, Zn, O and H, at 450 eV, in a periodic amorphous cell of about 72 metal atoms, made self-consistent at the one k-point (¼, ¼, ¼). Each run begins with a rough one in PBEsol, which in a charged cell gives a BRMIX warning, as it starts from neutral atoms. Every run is a single point at a structure that r²SCAN relaxed in our DFT code, in a cell that a learned potential had quenched. A defect's structure is a minimum from a search about one site. It needn't be the lowest there, nor its charge the stable one. The cell has one defect for about 100 O, and a uniform background cancels any charge. Its O are matched to the perfect film's by the least movement, which also names any vacant site, and a distance from the defect is from the nearest of that site and its H. r²SCAN and LAK are meta-GGAs, and HSE06 is a screened hybrid. A shift is a core electron's binding energy, as XPS sees it, less its element's mean in the perfect cell. An initial-state shift has no hole, and is that of the depth of r²SCAN's 1s level, for the metals too. A shift with the hole comes from the cost in total energy of taking an electron from one atom's O 1s, In 3d, Ga 2p or Zn 2p shell and out of the cell, while the valence electrons relax, without spin, and the atoms and the other core electrons are held. That cost less the 1s level's depth is set against its mean over eight O, or two atoms of that metal, drawn at random from the perfect cell, and the difference is added to the initial-state shift. A defect's cell is aligned with the perfect one on the levels of the half of the atoms that lie furthest from the defect. The atoms described are any hydroxyl's O, the nearest metal to any H on metal and, where electrons are trapped, the nearby metal or pair of metals whose spheres gain most s electrons in r²SCAN. Beside an H, those must also match the metals that hold the electrons in our DFT code. If that leaves no O or no metal, the most changed one is added, which is that within 4 Å whose 1s level the defect moves most, up or down. In, Ga and Zn count as bonded to O within 2.65, 2.35 and 2.5 Å, and to H within 2.45, 2.2 and 2.25, and H to O within 1.3.", "film's_making": "The film is modelled by 7 cubic, periodic and stoichiometric cells of 180 atoms, with no surface and no hydrogen of their own. A learned potential cooled each from a melt, at 30 K/ps from 1,900 to 700 K, at no pressure. Most compositions were cooled more slowly, but those like this one then tend to crystallise. 5 more of this film's cells were dropped for beginning to crystallise. r²SCAN relaxed the cells to zero pressure, though a cube keeps a shear stress of about 1 GPa, and aged them: it put a vacancy (neutral, and +2) or a proton at each O, or a hydride beside each metal atom, relaxed, undid that and relaxed again, and kept any form that was over 0.04 eV lower with no O–O or metal–metal bond. A wider search can still find lower ones. A sputtered or ALD film isn't made so, and its structure may differ.", "known_errors": "An initial-state shift can have the wrong sign beside a defect: in our first 450 or so defects, r²SCAN's hole added 0.4 to 1.0 eV at a hydroxyl, and took 0.3 to 1.0 eV from a metal with trapped electrons, 0.2 ± 0.1 from a hydride's metal and 0.1 ± 0.2 from an O beside a vacancy. Beside a charged defect that was alone, with no free carriers, the shifts would be roughly 0.2 eV higher for each positive charge and lower for each negative one, which can be 100% of them, and that isn't added. The few drawn atoms leave the zero of the shifts with a hole unsure by about 0.04 eV, or 8% of a shift of 0.5 eV. In five defects' cells, a cutoff of 600 eV or four k-points moved r²SCAN's shifts by at most 0.01 eV, or 2% of their mean size. Between gases, such shifts were within about 5% of those of PySCF with all electrons, though each metal had only two or three gases. No larger cell was tried, and no second code has repeated a film.", "lab_check": "Against hydroxyls' measured O 1s shifts in eight crystalline hydroxides and oxyhydroxides, r²SCAN's were 14% (0.16 eV) off on average, mostly too small, which passes our bar of 25%. LAK's and HSE06's were 12% off. In amorphous InGaZnO₄, ZnGa₂O₄ and ZnAl₂O₄, seven separations of O 1s from a metal's line, less the same in that metal's own oxide, were 92% (0.23 eV) off in r²SCAN, which misses that bar, though the sources themselves scatter by 0.1 to 0.3 eV. The shifts of metal–metal bonds in GaSe and InSe had the right sign and were 33% too small, but are too few for a test. No shift at a vacancy or a hydride was checked.", "series": "XPS shifts: single H atoms in oxygen vacancies in amorphous In₂O₃", "cell": {"name": "cell 3, site 165", "atoms_with_no_defect": "In72 O108", "side_Å": 13.46, "film's_density_g/cm³": 6.77}, "charge": "−1", "hydrogen_is": "H on metal", "metals_about_the_vacant_site_in_the_perfect_film": "In3", "atoms_within_4_Å_of_the_defect_or_described_below,_by_their_numbers_in_this_cell,_xyz_in_Å": "the vacant site: -0.43 0.56 -0.60; H 179: 0.00 0.00 0.00; In 43: 0.65 1.24 1.06; In 18: -2.31 -0.58 -1.49; In 71: -1.75 2.65 -0.78; O 131: -2.45 -1.32 0.51; O 158: 1.66 0.19 -2.47; O 135: 1.92 -0.16 2.24; O 150: -0.91 1.19 2.61; O 159: -0.33 3.20 0.89; O 146: -3.05 1.68 0.56; O 98: 1.45 -2.53 -1.01; O 138: -0.03 3.33 -1.89; O 103: 2.19 2.21 -0.04; In 0: 2.39 -1.93 0.77; In 57: 0.61 -1.50 -2.82; In 59: -1.16 -2.75 1.35; O 84: 0.85 -2.81 1.93; In 8: -2.88 0.15 2.05; O 89: -1.34 -2.42 -2.52; O 118: -2.52 2.56 -2.88; O 124: -1.61 -1.34 3.15; O 127: 3.73 -0.62 -0.24; In 70: 3.31 1.07 -1.56; O 141: -0.24 -0.25 -4.36; In 67: -2.04 0.85 -4.10; In 33: 1.12 4.18 -0.34; In 23: 0.04 -0.08 3.98", "about_this_form": ["In r²SCAN this form's highest filled level lies over the conduction edge or within 0.3 eV of it, so in a larger cell the band may take its electrons.", "Its H is bonded as at charge +1, and metals nearby trap the two further electrons. Except in Ga-rich films with no In, such forms nearly always lie over their site's form at +1 in HSE06, even with the Fermi level at the conduction edge.", "The film doesn't go back once this defect is undone, so its changes include a lasting rearrangement."], "atoms": [{"line": "O 1s of atom 118", "is": "the most changed O within 4 Å", "neighbours_(and_how_many_O_each_metal_has)": "In at 2.15 Å (5 O), In at 2.17 Å (5 O), In at 2.25 Å (5 O), In at 2.37 Å (6 O)", "from_the_defect_Å": 3.68, "in_the_perfect_film": "In at 2.11 Å (5 O), In at 2.23 Å (6 O), In at 2.23 Å (6 O), In at 2.36 Å (5 O)", "moved_from_there_Å": 0.71, "initial-state_shift_in_r²SCAN_eV": -0.05, "of_which_the_change_from_the_perfect_film_eV": -0.76, "shift_with_the_hole_eV": {"r²SCAN": -0.39, "LAK": -0.45, "HSE06": -0.43}}, {"line": "In 3d of atom 43", "is": "the nearest metal to an H on metal", "neighbours": "O at 2.13, 2.19, 2.20 and 2.23 Å; H at 1.76 Å; nearest metal In at 3.26 Å", "from_the_defect_Å": 1.76, "in_the_perfect_film": "O at 2.09, 2.11, 2.16, 2.19 and 2.19 Å; nearest metal In at 3.11 Å", "moved_from_there_Å": 0.06, "initial-state_shift_in_r²SCAN_eV": 0.41, "of_which_the_change_from_the_perfect_film_eV": 0.02, "shift_with_the_hole_eV": {"r²SCAN": 0.21, "LAK": 0.2, "HSE06": 0.21}}, {"line": "In 3d of atom 18", "is": "a metal with a share of the trapped electrons", "neighbours": "O at 2.07, 2.13 and 2.32 Å; nearest metal In at 2.99 Å", "from_the_defect_Å": 2.37, "in_the_perfect_film": "O at 2.03, 2.15, 2.17, 2.23, 2.33 and 2.39 Å; nearest metal In at 3.02 Å", "moved_from_there_Å": 2.44, "s_electrons_gained_in_r²SCAN": 0.22, "initial-state_shift_in_r²SCAN_eV": 0.12, "of_which_the_change_from_the_perfect_film_eV": 0.04, "shift_with_the_hole_eV": {"r²SCAN": -0.61, "LAK": -0.66, "HSE06": -0.68}}], "other_atoms_within_4_Å": {"columns": "the atom (and its neighbours), its distance from the defect in Å, its initial-state shift in r²SCAN, and the change in that from the perfect film, in eV", "rows": ["In 71 (5 O, was 6 O) 2.47 0.21 0.18", "O 131 (In4, was In3) 2.83 0.11 0.66", "O 158 (In3) 2.83 -0.37 0.12", "O 135 (In4, was In3) 2.96 0.48 -0.29", "O 150 (In4) 3.01 0.30 -0.27", "O 159 (In4) 3.03 -0.21 -0.15", "O 146 (In3, was In4) 3.07 -0.50 -0.58", "O 98 (In3) 3.08 -0.15 -0.38", "O 138 (In3) 3.08 -0.34 -0.23", "O 103 (In4) 3.11 0.19 0.14", "In 0 (5 O) 3.17 0.03 -0.13", "In 57 (5 O) 3.20 0.06 0.03", "In 59 (5 O) 3.28 0.02 0.03", "O 84 (In3) 3.51 -0.10 -0.02", "In 8 (6 O) 3.54 0.17 0.01", "O 89 (In4, was In3) 3.66 0.30 0.31", "O 124 (In4) 3.78 -0.03 0.18", "O 127 (In3) 3.79 -0.09 -0.06", "In 70 (6 O) 3.81 -0.35 -0.05", "O 141 (In4) 3.86 -0.16 -0.20", "In 67 (5 O) 3.86 0.22 -0.03", "In 33 (6 O) 3.94 -0.02 -0.12", "In 23 (6 O, was 5 O) 3.98 0.17 -0.04"]}, "initial-state_shifts_in_r²SCAN_of_the_cell's_107_O": {"mean_change_from_the_perfect_film_of_the_15_within_4_Å_eV": -0.1, "greatest_eV": {"here": 0.98, "at_the_same_sites_in_the_perfect_film": 0.77}, "number_over_+0.8_eV": {"here": 1, "at_the_same_sites_in_the_perfect_film": 0}}, "rough_addition_to_the_shifts_beside_the_defect_if_it_were_alone,_with_no_background_or_free_carriers,_as_a_point_charge_in_the_film's_calculated_static_permittivity_eV": -0.16, "mean_seconds_for_one_hole_on_16_vCPUs,_with_the_last_two_starting_from_r²SCAN's_orbitals": {"the start in PBEsol": 332, "r²SCAN": 396, "LAK": 650, "HSE06": 2635}, "run_times": ["r²SCAN ground state, with core levels and field gradients, in VASP, 2 runs (180 atoms): 461 to 528 s each on 16 vCPUs (Intel Xeon).", "single points with a core hole in r²SCAN, then LAK, then HSE06, in VASP, 3 runs (180 atoms): 3,922 to 4,187 s each on 16 vCPUs (AMD EPYC).", "LAK ground state, with core levels and field gradients, in VASP (180 atoms): 791 s on 16 vCPUs (Intel Xeon).", "HSE06 ground state, with core levels and field gradients, in VASP (180 atoms): 3,619 s on 16 vCPUs (AMD EPYC)."]}